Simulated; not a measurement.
{"formula": "BaIr4S8", "space_group": "C2/m", "property": "relaxed structure and formation energy", "method": {"name": "r²SCAN", "program": "dft", "known_error": "On compounds other than oxides and halides in our tests, it missed measured formation enthalpies by 0.06 eV per atom and volumes by 1.6% on average. Its competing phases and elements may have used any of our builds. Put on one zero, their energies agreed within 0.13 meV per atom in nine of ten, but about one magnetic run in fifty ended in another state."}, "notes": ["The values with spin–orbit coupling rest on a further run, with no atom moved. All the others leave it out.", "The hull is built from a list of measured and predicted phases of these elements, in the same method. Most of those were relaxed by a learned potential and then loosely by DFT, which in a few left the potential's cell as it was.", "In our tests the cohesive energies of 22 transition metals missed by 0.4 eV per atom on average, and a compound carries its elements' errors in proportion.", "A label such as Ir1 counts that element's sites, in the structure's order.", "The formation energy is relative to bcc Ba, fcc Ir and orthorhombic S₈.", "Our list of phases has no other structure of this formula, so none was compared.", "The gap in r²SCAN is typically 20 to 30% too narrow, by our tests."], "caution": "Some of these results are doubtful; see the notes after them.", "structure": {"cell": {"a": 15.326, "b": 3.638, "c": 11.002, "beta": 128.4}, "sites": [["Ba", "2a", 0, 0, 0], ["Ir", "4i", 0.1324, 0, 0.4658], ["Ir", "4i", 0.3357, 0, 0.1819], ["S", "4i", 0.0477, 0, 0.761], ["S", "4i", 0.2954, 0, 0.9309], ["S", "4i", 0.3341, 0, 0.6493], ["S", "4i", 0.3949, 0, 0.4291]], "relaxed_in": "r²SCAN", "before_relaxation": {"source": "a calculated one from the Alexandria database", "space_group": "C2/m", "cell": {"a": 15.391, "b": 3.677, "c": 11.074, "beta": 128.5}, "sites": [["Ba", "2a", 0, 0, 0], ["Ir", "4i", 0.1324, 0, 0.4657], ["Ir", "4i", 0.335, 0, 0.1816], ["S", "4i", 0.0486, 0, 0.7614], ["S", "4i", 0.2952, 0, 0.9318], ["S", "4i", 0.3342, 0, 0.6478], ["S", "4i", 0.3943, 0, 0.4292]]}}, "values": {"formation_energy_eV_per_atom": -0.845, "energy_above_hull_meV_per_atom": 0, "cohesive_energy_eV_per_atom": 5.01, "band_gap_eV": 1.13, "gap_is_direct": false, "least_direct_gap_eV": 1.18, "density_g_per_cm3": 8.03, "volume_Å3_per_atom": 18.49, "magnetic_order": "none", "formation_energy_with_spin_orbit_eV_per_atom": -0.843, "band_gap_with_spin_orbit_eV": 1.06, "least_direct_gap_with_spin_orbit_eV": 1.11, "dimensions_of_bonding": 3, "is_polar": false, "nearest_neighbours_Å": {"Ir–S": 2.27, "Ba–S": 3.14}, "neighbours": {"Ba": "10 S (2 at 3.14, 4 at 3.28 and 4 at 3.53 Å)", "Ir1 and Ir2": "6 S at 2.27 to 2.45 Å [IrS₆ octahedron, angles 79 to 103°]", "S1": "3 Ir (1 at 2.30 and 2 at 2.35 Å) and 1 Ba at 3.14 Å", "S2": "3 Ir (2 at 2.40 and 1 at 2.43 Å) and 2 Ba at 3.28 Å", "S3": "3 Ir (1 at 2.42 and 2 at 2.45 Å) and 2 Ba at 3.53 Å", "S4": "3 Ir (1 at 2.27 and 2 at 2.33 Å) and 1 S at 2.56 Å"}, "shortest_distances_of_other_pairs_Å": {"Ir–Ir": 3.63, "Ba–Ba": 3.64}, "lowest_mixture_of_other_formulas": [{"formula": "IrS2", "space_group": "Pnma", "share_of_atoms": 0.462, "formation_energy_eV_per_atom": -0.52, "structure_is_from": "the Materials Project"}, {"formula": "Ir2S3", "space_group": "Pbcn", "share_of_atoms": 0.385, "formation_energy_eV_per_atom": -0.505, "structure_is_from": "the Materials Project"}, {"formula": "BaS", "space_group": "Fm-3m", "share_of_atoms": 0.154, "formation_energy_eV_per_atom": -2.428, "structure_is_from": "the Materials Project"}], "energy_above_that_mixture_meV_per_atom": -37}, "notes_on_the_results": {"notes": ["A learned potential took the relaxation's first steps, and DFT finished it. Its relaxation looked for no distortion of lower symmetry, except any that an order of spins or orbitals brings. A separate calculation of its harmonic phonons, in the same method, gave an imaginary mode. That may mean that the crystal would distort at 0 K. These values are for the structure as given.", "Through its 10 S, Ba shares faces with 2 Ba and 2 Ir, edges with 6 Ir, and corners with 12 Ir. Through its 6 S, Ir1 shares a face with 1 Ba, edges with 4 Ir, and corners with 4 Ba and 4 Ir (Ir–S–Ir 119 to 122°). Through its 6 S, Ir2 shares edges with 3 Ba and 4 Ir, and corners with 2 Ba and 4 Ir (Ir–S–Ir 119 to 122°).", "The relaxed crystal is itself among the listed phases, one from Alexandria.", "No moments survive from a start with parallel spins.", "The band gap is indirect, from the zone-boundary point k = (0, 0, 0.5) to a point near k = (0.15, 0, −0.11). The least direct gap lies at the zone-boundary point k = (0, 0, 0.5). Here k is in the reciprocal axes of the conventional cell."]}, "run_times": {"relaxation_and_ground_state": ["The learned potential PET-MAD, first guess at the structure, which DFT may not use (13 atoms): 14 s on 4 vCPUs (AMD EPYC).", "r²SCAN single point, 3 runs (13 atoms): from 7 s (36 k-points) to 19 s (180 k-points) on 4 vCPUs (AMD EPYC), summing to 43 s.", "r²SCAN relaxation (13 atoms, 48 k-points, 7 steps): 9 s on 16 vCPUs (AMD EPYC).", "r²SCAN single point with band energies (13 atoms, 48 k-points, bands at 90 k-points): 6 s on 16 vCPUs (AMD EPYC).", "r²SCAN single point with band energies, 2 runs (13 atoms, 48 k-points): 10 s (bands at 11 k-points) and 13 s (bands at 21 k-points) on 4 vCPUs (AMD EPYC).", "r²SCAN+SOC single point with band energies (13 atoms, 36 k-points, bands at 13 k-points): 7 s on 16 vCPUs (AMD EPYC).", "Together these used 11 vCPU-minutes."]}}